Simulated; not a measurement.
{"formula": "Cr5P3", "space_group": "P6_3/mcm", "property": "altermagnetism and spin splitting", "method": {"name": "r²SCAN", "program": "dft", "known_error": "Its classing of a given order agreed with a second analysis for all 137 antiferromagnets in our tests, so it is as sure as the calculated order and structure."}, "notes": ["The remaining notes are on the crystal's structure and ground state.", "r²SCAN puts the magnetic metals Cr, Fe and Co too low in energy beside many of their compounds, so one that has been made can seem unstable, most of all where that element is among its competing phases.", "r²SCAN can give a metal moments that are too large, or that the real one lacks, and can choose the wrong order."], "caution": "The crystal's structure or ground state is in some doubt; see the notes after the results.", "structure": {"cell": {"a": 6.751, "c": 4.824}, "sites": [["Cr", "4d", "1/3", "2/3", 0], ["Cr", "6g", 0.2511, 0, 0.25], ["P", "6g", 0.6113, 0, 0.25]], "relaxed_in": "r²SCAN", "starting_structure": "a calculated one from the Alexandria database"}, "values": {"is_altermagnet": false, "largest_spin_moment_within_a_sphere_μB": 2.41}, "ground_state": {"method": "r²SCAN", "program": "dft", "energy_above_hull_meV_per_atom": 103, "magnetic_order": "antiferromagnetic"}, "notes_on_the_results": {"notes": ["In the calculated order, spins are parallel out to 2.41 Å, and opposed in 1/3 of the Cr1–Cr2 pairs at 2.84 Å and in 2/3 of the Cr2–Cr2 pairs at 2.94 Å. An element's sites are numbered as they come in the structure. The real crystal's pattern can be another.", "It isn't an altermagnet, since a translation takes one spin's atoms to the other's, which makes the two spins' bands the same at every k-point. None of the orders that were searched is one.", "The remaining notes are on the crystal's structure and ground state.", "In its magnetic order, a distortion strains the crystal by up to 0.4% and shifts atoms by up to 0.03 Å, which is averaged out in the structure that is given."]}}